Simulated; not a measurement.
{"formula": "DyCoC", "space_group": "P4_2/mmc", "property": "surface energy and work function", "of": {"face": "(1 0 1)", "terminations": ["Dy, with CoC2 at 0.80 Å beneath it as cut", "Co, with Dy at 0.80 Å beneath it as cut"]}, "method": {"name": "r²SCAN on a slab", "program": "our DFT code", "known_error": "In our r²SCAN tests on four faces of Fe and Ni, work functions were 0.25 to 1.0 eV too low, and Fe's mean surface energy matched measurement; other magnets' are untested."}, "notes": ["The slab was started in the crystal's magnetic order, and no other was tried at the face.", "The surface stress is rough: in our test on one face of a metal, it went from 0.8 to 1.9 N/m with the mesh and the thickness.", "The moments are sizes, for each element's outermost atoms, however deep those lie. Each is within a sphere whose radius is about 0.4 of its atom's shortest bond, so a change in that bond at the face changes the value by that alone.", "The slab's two sides differ, so its energy and stress are their means, and any pair of numbers is in the order of the terminations.", "The slab is bare and stoichiometric. A learned potential (PET-OMat) chose its cut and starting positions, from which r²SCAN relaxed it, with its middle held. A reconstruction may have been missed, and no other thickness was tried.", "The remaining notes are on the crystal's structure and ground state.", "Dy is calculated as trivalent, with its 4f electrons held in the core, so their moment and levels are left out. Its PAW file is pslibrary's, regenerated with an added f projector that was set by agreement with VASP.", "r²SCAN can give a metal moments that are too large, or that the real one lacks, and can choose the wrong order."], "values": {"mean_surface_energy_J_per_m2": 1.95, "work_function_eV": [2.7, 2.93], "mean_tensile_surface_stress_averaged_over_directions_N_per_m": 1.2, "outer_atoms_move_out_from_slab_middle_A": [{"Dy": -0.18}, {"Co": -0.48}], "moment_within_spheres_of_topmost_atoms_μB": [{"Co": 1.42}, {"Co": 1.57}], "their_moment_within_spheres_in_the_crystal_μB": [{"Co": 1.33}, {"Co": 1.33}]}, "structure": {"cell": {"a": 3.626, "c": 6.91}, "sites": [["Dy", "2e", 0, 0, 0.25], ["Co", "2b", 0.5, 0.5, 0], ["C", "2c", 0, 0.5, 0]], "relaxed_in": "r²SCAN", "starting_structure": "a calculated one from the Materials Project", "slab": {"atoms": 48, "thickness_A": 12.8, "surface_cell": {"a": 7.25, "b": 8.61, "gamma": 65.1}}}, "ground_state": {"method": "r²SCAN", "program": "our DFT code", "energy_above_hull_meV_per_atom": 0, "magnetic_order_without_4f_moments": "antiferromagnetic"}, "notes_on_the_results": {"notes": ["The cut breaks 28.3 Dy–Co (3.09 Å), 10.6 Dy–Dy (3.46 to 3.63 Å), 7.1 Dy–C (2.50 Å) and 3.5 Co–C (1.81 Å) bonds per nm², for the two new faces together.", "Another cut of this face gives 1.88 J/m²."]}, "run_times": {"this_property": ["The learned potential PET-OMat, first guess at the structure, which DFT may not use (24 atoms): 9 s on 4 vCPUs (AMD EPYC).", "The learned potential PET-OMat, screening and relaxations of candidate slabs, 4 runs: from 61 s (at most 96 atoms, 1 face) to 4.9 min (at most 96 atoms, 7 faces) on 16 vCPUs, summing to 10 min.", "Our DFT code, r²SCAN relaxation in a fixed cell, 5 runs (spin-polarised, cell with vacuum): from 2.9 min (48 atoms, 25 k-points, 6 steps) to 14 min (96 atoms, 15 k-points, 9 steps) on 16 vCPUs (Intel Xeon), summing to 31 min.", "Our DFT code, r²SCAN single point, 9 runs (spin-polarised): from 2.5 min (24 atoms, 704 k-points) to 22 min (96 atoms, 35 k-points, cell with vacuum) on 16 vCPUs, summing to 81 min.", "Together these used 33 vCPU-hours.", "These runs were for 5 cuts of its faces together."]}}